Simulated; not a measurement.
{"formula": "SrNiPuO6", "space_group": "C2/c", "property": "magnetic ground state among collinear orders", "method": {"name": "r²SCAN+U (U = 2.4 eV on Ni)", "program": "dft", "known_error": "On oxides and halides with a U in our tests, it told rightly whether a magnet has a net moment or is an antiferromagnet in 158 of 184, missed measured ordered moments by 0.3 μB on average, and gave an order to 10 of 11 that really have none."}, "notes": ["The moments are spins alone, and a site's is that within a sphere whose radius is about 0.4 of its atom's shortest bond.", "A label such as O1 counts that element's sites, in the structure's order.", "The values with spin–orbit coupling rest on a further run, with no atom moved and the spins started along c. All the others leave it out. A small change in an actinide's spin doesn't show that the coupling matters little.", "A partly filled 5f shell has several states in r²SCAN, and a calculation can end in one that is up to 0.1 eV per atom above the lowest, with another gap and another ranking of the magnetic orders. An order of the 5f electrons can distort a crystal far more here than it really does: in our tests it strained a cubic one by 3.5%.", "The moments on plutonium are the spins alone, without the orbital moment, which opposes the spin and is usually as large or larger. The real moments on plutonium, and their order, may be quite different, or they may vanish.", "r²SCAN puts the filled 5f levels of plutonium too high and the empty ones too low, so the real gap may be much wider than r²SCAN's, as it was by 1.5 to 2 eV in our tests of three dioxides.", "With spin–orbit coupling a gap in r²SCAN+U is usually too narrow, so it needn't be nearer the real one than the gap without."], "caution": "Some of these results are doubtful; see the notes after them.", "structure": {"cell": {"a": 5.314, "b": 8.786, "c": 10.967, "beta": 92.01}, "sites": [["Sr", "4a", 0, 0, 0], ["Ni", "4e", 0, 0.3233, 0.25], ["Pu", "4e", 0, 0.6591, 0.25], ["O", "8f", 0.1279, 0.484, 0.351], ["O", "8f", 0.1698, 0.193, 0.855], ["O", "8f", 0.173, 0.1761, 0.3454]], "relaxed_in": "r²SCAN+U (U = 2.4 eV on Ni)", "starting_structure": "a calculated one from the Alexandria database"}, "values": {"magnetic_order": "antiferromagnetic", "kind_of_order_is_decided_in_this_method": true, "net_moment_μB_per_formula_unit": 0.0, "site_moments_μB": {"Ni": [0.97, -0.97], "Pu": [1.17, -1.17], "O1": [0.11, -0.11], "O2": [0.14, -0.14, 0.0], "O3": [0.1, -0.1, 0.04, -0.04]}, "with_spin_orbit": {"sizes_of_spin_moments_μB": {"Ni": 0.97, "Pu": 1.06}}, "without_it_on_the_same_k_points": {"sizes_of_spin_moments_μB": {"Ni": 0.97, "Pu": 1.17}}, "list_of_orders_from_another_structure_or_filling": [{"order": "parallel spins (1.2 μB on Ni)", "energy_meV_per_magnetic_atom": 0}, {"order": "spins opposed in none of the Ni–Pu pairs at 2.99 Å, half at 5.49 Å and half of the Ni–Ni pairs at 6.25 Å", "energy_meV_per_magnetic_atom": 1.5}, {"order": "spins opposed in none of the Ni–Pu pairs at 2.99 Å, all at 5.49 Å and all of the Ni–Ni pairs at 6.25 Å", "energy_meV_per_magnetic_atom": 3.5}, {"order": "Ni opposed to Pu (spins opposed in all of the Ni–Pu pairs at 2.99 Å, all at 5.49 Å and none of the Ni–Ni pairs at 6.25 Å) (1.2 μB on Ni)", "energy_meV_per_magnetic_atom": 7.8}, {"order": "the ground state's order (spins opposed in 1/3 of the Ni–Pu pairs at 2.99 Å, none at 5.49 Å and 1/3 of the Ni–Ni pairs at 6.25 Å)", "energy_meV_per_magnetic_atom": 8.7}]}, "ground_state": {"method": "r²SCAN+U", "program": "dft", "energy_above_hull_meV_per_atom": 97}, "notes_on_the_results": {"notes": ["By their coarse meshes of k-points, the list's energies can be several meV off.", "The runs in the list of orders had another structure, spin state or filling of the orbitals than the ground state, so their energies don't measure the coupling of its spins.", "The crystal's relaxation began in space group P-31c with 18 atoms in the primitive cell, and didn't keep that symmetry.", "Spins are parallel out to 2.95 Å, and opposed in half of the Ni–Pu pairs at 3.02 Å. The spins form (100) layers 2.7 Å apart, two up and two down.", "This is the lowest state found from 20 collinear starts. The list's distances and energies, per Ni or Pu atom, are from rougher runs with fewer k-points, on the structure to which parallel spins first relaxed. With the two compared states relaxed and with the full k-points, this state lies 3.0 meV per Ni or Pu atom below parallel spins. The list leaves out further states, from +3.9 up. In the list, the states at 0, +1.5, +3.5 and +7.8 are metals.", "This order ends lower than in the list, after a relaxation that strains the crystal by up to 3.4% and shifts atoms by up to 0.14 Å.", "Parallel spins gain 100 meV per Ni or Pu atom on leaving the crystal's symmetry, under which the electrons share a degenerate level's orbitals equally. That comes from filling some of those orbitals rather than others, together with the distortion, and mostly from the filling if the atoms hardly move. The comparison of the orders allows for it.", "The electrons with a U may settle in several states, and this is the lowest that a search found in this cell. The orbitals with a U have less symmetry than the starting structure, and the atoms were free to follow.", "The ground state's band edges weren't searched for again with spin–orbit coupling, so its gap with that may be too wide."]}}